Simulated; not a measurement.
{"formula": "Ca2PuO6", "space_group": "Pnnm", "property": "magnetic ground state among collinear orders", "method": {"name": "r²SCAN", "program": "dft", "known_error": "On compounds of Ce, Yb and the actinides in our tests, it told rightly whether a magnet has a net moment or is an antiferromagnet in 29 of 41, and gave moments to 30 of 43 that have no magnetic order."}, "notes": ["The moments are spins alone, and a site's is that within a sphere whose radius is about 0.4 of its atom's shortest bond.", "A label such as O1 counts that element's sites, in the structure's order.", "The values with spin–orbit coupling rest on a further run, with no atom moved and the spins started along c. All the others leave it out.", "A partly filled 5f shell has several states in r²SCAN, and a calculation can end in one that is up to 0.1 eV per atom above the lowest, with another gap and another ranking of the magnetic orders.", "The moments on plutonium are the spins alone, without the orbital moment, which opposes the spin and is usually as large or larger. The real moments on plutonium, and their order, may be quite different, or they may vanish.", "r²SCAN puts the filled 5f levels of plutonium too high and the empty ones too low, so the real gap may be much wider than r²SCAN's, as it was by 1.5 to 2 eV in our tests of three dioxides.", "The ground state's band edges weren't searched for again with spin–orbit coupling, so its gap with that may be too wide. The ground state's two gaps alone don't show whether spin–orbit coupling has inverted the bands.", "With spin–orbit coupling a gap in r²SCAN is usually too narrow, unless the bands are inverted, so it needn't be nearer the real one than the gap without."], "caution": "Some of these results are doubtful; see the notes after them.", "values": {"magnetic_order": "antiferromagnetic", "kind_of_order_is_decided_in_this_method": false, "net_moment_μB_per_formula_unit": 0.0, "site_moments_μB": {"Pu": [0.3, -0.3], "O1": [0.05, -0.05], "O2": [0.06, -0.06]}, "with_spin_orbit": {"sizes_of_spin_moments_μB": {"Pu": 0.37}}, "without_it_on_the_same_k_points": {"sizes_of_spin_moments_μB": {"Pu": 0.3}}, "list_of_orders": [{"order": "parallel spins on Pu", "energy_meV_per_magnetic_atom": 0}, {"order": "the ground state's order (spins opposed in all of the Pu–Pu pairs at 5.54 Å, all at 5.79 Å and half at 6.06 Å)", "energy_meV_per_magnetic_atom": 21}, {"order": "parallel spins (0.3 to 1.2 μB on Pu)", "energy_meV_per_magnetic_atom": 23}, {"order": "spins opposed in none of the Pu–Pu pairs at 5.54 Å, half at 5.79 Å and 1/4 at 6.06 Å (1.2 μB on Pu)", "energy_meV_per_magnetic_atom": 43}]}, "structure": {"cell": {"a": 5.543, "b": 5.785, "c": 9.101}, "sites": [["Ca", "4e", 0, 0, 0.2036], ["Pu", "2c", 0, 0.5, 0], ["O", "4g", 0.1738, 0.2112, 0], ["O", "8h", 0.1969, 0.6496, 0.1522]], "relaxed_in": "r²SCAN", "starting_structure": "a calculated one from the Alexandria database"}, "ground_state": {"method": "r²SCAN", "program": "dft", "energy_above_hull_meV_per_atom": 145}, "notes_on_the_results": {"notes": ["By their coarse meshes of k-points, the list's energies can be several meV off.", "The magnetic order is undecided, since the lowest states are too close to rank with confidence. The values are for one of them. Spins are opposed in all of the Pu–Pu pairs at 5.54 Å and in all at 5.79 Å. The spins form alternating (110) layers, 4.0 Å apart.", "This is the lowest state found from eight collinear starts. The list's distances and energies, per Pu, are from rougher runs with fewer k-points, on the structure relaxed from parallel spins. With the full k-points, and relaxed only where that promised a gain, this state lies 0.4 meV per Pu below the state whose large Pu spins are parallel. Relaxing this order promised next to no gain, so its structure is the one to which the parallel start relaxed. The gap depends on the order: in r²SCAN and on the same k-points, another state, with no net moment, has a gap that is 0.10 eV narrower. The list leaves out further states, from +43 up."]}}